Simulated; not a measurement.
{"formula": "Li6MoN4", "space_group": "P4_2/nmc", "property": "lattice thermal conductivity", "of": {"temperature_K": 600}, "method": {"name": "the phonons' Boltzmann equation with three-phonon, four-phonon and isotope scattering, and wave-like tunnelling between branches, on forces from r²SCAN", "program": "The DFT code, phono3py 4.13 and FourPhonon 1.3, with our own scripts for the force constants", "known_error": "In our test of r²SCAN near 300 K on 44 crystals that are bonded in three dimensions, it lay typically 13% above single crystals' measured values and 50% above polycrystals', and one in ten was off by a factor of 2."}, "notes": ["The crystal is taken as perfectly ordered, and any mixing of its elements on one kind of site, as in a solid solution, would usually lower the conductivity, and greatly if their masses differ widely.", "The conductivity is a mean over directions, for the perfect lattice as it is at 0 K, whether or not that survives to this temperature.", "The force constants were fitted to the forces in 62 randomly displaced supercells, with Born charges found by perturbation theory with r²SCAN.", "The strongest bonds set the cubic forces' share, which says little of a loosely held atom.", "The carriers' medians are weighted by the heat that each mode carries, and that of the free path needn't be the product of the other two. These medians follow whichever modes still carry the heat, so more scattering can raise them.", "Branches are counted from the lowest at each wavevector.", "The phonons' mesh has 441 wavevectors, and a listed mode's share of the heat is that of all its equivalent wavevectors together. The modes nearest Γ also stand for the longer waves that the mesh misses, so their shares, and those of the lowest frequencies, depend on the mesh.", "Tunnelling between branches is in the conductivity, and is left out of the shares of the heat and of the medians.", "An element's sites are numbered in the order in which the structure lists them.", "Wavevectors q are in the reciprocal axes of the conventional cell.", "The remaining notes are on the crystal's structure and ground state.", "The gap in r²SCAN is typically 20 to 30% too narrow, by our tests."], "values": {"conductivity_W_per_m_K": 4.8, "conductivity_by_axis_W_per_m_K": {"a": 4.8, "b": 4.8, "c": 4.8}, "isotopically_pure_conductivity_W_per_m_K": 4.9, "conductivity_in_100_nm_grains_W_per_m_K": 3.9, "conductivity_by_axis_within_one_100_nm_grain_W_per_m_K": {"a": 3.8, "b": 3.8, "c": 4.0}, "frequency_below_which_heat_is_carried_in_100_nm_grains_cm-1": {"50%": 112, "90%": 395}, "percent_of_heat_by_the_lowest_three_branches_in_100_nm_grains": 69, "lattice_thermal_diffusivity_mm2_per_s": 1.3, "isochoric_heat_capacity_MJ_per_m3_K": 3.83, "heat_carriers": {"median_free_path_nm": 15, "median_speed_km_per_s": 4.6, "median_lifetime_ps": 3.0, "percent_of_heat_capacity_that_carries_half_the_heat": 0.59}, "frequency_below_which_heat_is_carried_cm-1": {"50%": 86, "90%": 353}, "percent_of_heat_by_frequency_cm-1": {"0 to 50": 17, "50 to 100": 37, "100 to 150": 22, "150 to 200": 7, "200 to 250": 1, "250 to 300": 2, "300 to 350": 3, "350 to 400": 3, "400 to 450": 1, "450 to 500": 2, "over 500": 4}, "percent_of_heat_by_branch": {"1": 23, "2": 33, "3": 19, "4": 4, "5": 3, "6": 1, "7 to 66": 17}, "modes_that_carry_the_most_heat": [{"branch": 2, "at": "q = (1/7, 0, 0)", "equivalent_wavevectors": 4, "frequency_cm-1": 37, "speed_km_per_s": 5.1, "lifetime_ps": 43, "percent_of_heat": 8.9}, {"branch": 1, "at": "q = (1/7, 0, 1/9)", "equivalent_wavevectors": 8, "frequency_cm-1": 51, "speed_km_per_s": 4.7, "lifetime_ps": 15, "percent_of_heat": 4.7}, {"branch": 3, "at": "q = (1/7, 0, 0)", "equivalent_wavevectors": 4, "frequency_cm-1": 57, "speed_km_per_s": 7.8, "lifetime_ps": 7.8, "percent_of_heat": 3.7}, {"branch": 2, "at": "q = (1/7, 0, 1/9)", "equivalent_wavevectors": 8, "frequency_cm-1": 51, "speed_km_per_s": 4.7, "lifetime_ps": 10, "percent_of_heat": 3.2}, {"branch": 2, "at": "q = (1/7, 1/7, 1/9)", "equivalent_wavevectors": 8, "frequency_cm-1": 62, "speed_km_per_s": 4.7, "lifetime_ps": 10, "percent_of_heat": 2.9}, {"branch": 1, "at": "q = (1/7, 0, 0)", "equivalent_wavevectors": 4, "frequency_cm-1": 35, "speed_km_per_s": 4.8, "lifetime_ps": 15, "percent_of_heat": 2.8}, {"branch": 3, "at": "q = (1/7, 0, 1/9)", "equivalent_wavevectors": 8, "frequency_cm-1": 79, "speed_km_per_s": 7.2, "lifetime_ps": 3.5, "percent_of_heat": 2.6}, {"branch": 3, "at": "q = (0, 0, 1/9)", "equivalent_wavevectors": 2, "frequency_cm-1": 56, "speed_km_per_s": 7.1, "lifetime_ps": 10, "percent_of_heat": 2.2}], "heat_capacity_weighted_anharmonic_linewidth_percent_of_frequency": 3.8, "cubic_forces_at_classical_thermal_displacements_percent_of_harmonic": 23, "four_phonon_percent_of_heat_carrying_phonons_scattering": 9, "tunnelling_percent_of_conductivity": 18}, "structure": {"origin_choice": 2, "cell": {"a": 6.632, "c": 4.881}, "sites": [["Li", "4d", 0.25, 0.25, 0.17], ["Li", "8f", 0.5363, 0.4637, 0.25], ["Mo", "2a", 0.75, 0.25, 0.75], ["N", "8g", 0.25, 0.5086, 0.4486]], "relaxed_in": "r²SCAN", "starting_structure": "a calculated one from the Materials Project"}, "ground_state": {"method": "r²SCAN", "program": "dft", "energy_above_hull_meV_per_atom": 0, "magnetic_order": "none"}, "notes_on_the_results": {"notes": ["The conductivity would be 10% higher without four-phonon scattering, and unchanged in the relaxation-time approximation.", "Our own correction for the longest sound waves, which phono3py's mesh samples poorly, gives 13% of the conductivity.", "The grains' walls are taken to scatter every phonon. The conductivity in grains includes 0.85 W/(m K) of tunnelling, which was calculated again with the walls' scattering added to the modes' widths. The values by axis within one grain include tunnelling.", "Tunnelling isn't calculated again for the mean values without four-phonon scattering and with one isotope of each element, but is held at 0.85 W/(m K).", "By the fitted force constants, the lowest optical mode at Γ is 176 cm⁻¹, moving the atoms mostly perpendicular to c, with 63% of its kinetic energy on Mo and 30% on N; and the lowest mode of the waves that double the cell, at X, is 117 cm⁻¹, moving the atoms mostly along c, with 56% of its kinetic energy on Mo, 26% on N and 18% on Li (14% on Li2). A mode can be low because its atoms are heavy, so these shares needn't show which atom is held most loosely.", "A separate calculation of its harmonic spectrum, by frozen waves, found no imaginary mode at its own wavevectors."]}, "run_times": {"this_property": ["Drawing of randomly displaced supercells: 3 s on 4 vCPUs (AMD EPYC).", "r²SCAN single point, 54 runs: from 6 s (110 atoms, 4 k-points) to 15 s (110 atoms, 2×2×2 k-mesh) on 16 vCPUs (AMD EPYC), summing to 8.4 min.", "r²SCAN single point, 12 runs: from 9 s (66 atoms, 4 k-points) to 15 s (66 atoms, 6 k-points) on 4 vCPUs (AMD EPYC), summing to 2.5 min.", "r²SCAN DFPT permittivity and Born charges with their ground state (22 atoms, 48 k-points, further k-points of its own for the field's response): 10 s on 16 vCPUs (AMD EPYC).", "phono3py and FourPhonon, phonon Boltzmann transport with three-phonon scattering and randomly sampled four-phonon processes, after a fit of force constants to given forces (22 atoms, 441 three-phonon q-points): 4.2 min on 16 vCPUs (Intel Xeon).", "Together these used 3.6 vCPU-hours."]}}